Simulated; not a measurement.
{"formula": "MgFe2O5", "space_group": "Cmcm", "property": "dielectric response", "method": {"name": "PBEsol+U (U = 3.5 eV on Fe) perturbation theory, at 0 K, in its magnetic order and averaged over that order's domains", "program": "dft", "known_error": "In our tests of PBEsol on magnetic insulators, nearly all with a U, the electronic permittivity was typically 17% above the measured one (17 crystals, whose mean errors ran from 5 to 40%), and the static one typically 15% off, mostly too high, and at worst by about 43% (19, many measured at room temperature)."}, "notes": ["The indices and the reflectance, at normal incidence, hold well below the gap and above the vibrations, and the polarisability is by Clausius and Mossotti's relation. A single permittivity is a mean over directions, and the single index and the reflectance follow from the mean electronic permittivity. The principal indices are listed lowest first, and the birefringence is their spread.", "Tensors have x along a and y in the plane of a and b, and a Born tensor is that of the atom at its site's listed position, with a row for each direction of the field. An element's sites are numbered in the structure's order.", "The listed frequencies are harmonic, at Γ and transverse, with each degenerate set given once. Stability away from Γ wasn't calculated.", "The remaining notes are on the crystal's structure and ground state.", "In our tests on oxides, the gap in r²SCAN with a U missed measured ones by 0.5 eV on average, and was about as often too wide as too narrow.", "r²SCAN+U can choose the wrong magnetic order, or give one to a crystal that really has none."], "caution": "Some of these results are doubtful; see the notes after them.", "values": {"static_permittivity": 30.4, "electronic_permittivity": 12.5, "ionic_permittivity": 17.8, "refractive_index": 3.54, "principal_refractive_indices": [3.324, 3.625, 3.661], "birefringence": 0.337, "reflectance_below_the_gap": 0.313, "electronic_polarisability_Å3_per_formula_unit": 16.6, "static_permittivity_tensor": [[18.2, 0, 0], [0, 23.9, 0], [0, 0, 49.0]], "electronic_permittivity_tensor": [[11.0, 0, 0], [0, 13.4, 0], [0, 0, 13.1]], "born_charges_e": [{"site": "Mg", "mean": 2.07, "tensor": [[1.86, 0, 0], [0, 1.69, 0], [0, 0, 2.65]]}, {"site": "Fe", "mean": 4.59, "tensor": [[3.43, 0, 0], [0, 5.93, -0.09], [0, 0.38, 4.41]]}, {"site": "O1", "mean": -3.05, "tensor": [[-1.62, 0, 0], [0, -1.4, 0], [0, 0, -6.12]]}, {"site": "O2", "mean": -1.75, "tensor": [[-0.69, 0, 0], [0, -3.44, 0.53], [0, -0.45, -1.13]]}, {"site": "O3", "mean": -2.35, "tensor": [[-2.86, 0, 0], [0, -2.64, -1.09], [0, -0.49, -1.55]]}], "infrared_active_frequencies_cm-1": [121, 204, 207, 228, 264, 313, 343, 373, 394, 404, 429, 446, 475, 481, 519, 552, 642, 679], "permittivity_that_each_adds": [1.85, 8.46, 0.02, 0.03, 0.4, 0.0, 0.0, 0.45, 1.92, 1.63, 0.21, 1.34, 0.84, 0.05, 0.06, 0.04, 0.08, 0.46], "other_optical_frequencies_cm-1": [109, 136, 156, 168, 213, 222, 235, 253, 255, 261, 285, 343, 362, 370, 404, 411, 425, 437, 440, 477, 506, 535, 551, 577, 586, 681, 712], "highest_polar_longitudinal_frequency_cm-1": 730}, "structure": {"cell": {"a": 3.943, "b": 9.425, "c": 9.483}, "sites": [["Mg", "4c", 0, 0.2088, 0.25], ["Fe", "8f", 0, 0.1389, 0.5582], ["O", "4c", 0, 0.7818, 0.25], ["O", "8f", 0, 0.0446, 0.1146], ["O", "8f", 0, 0.3095, 0.0537]], "relaxed_in": "r²SCAN+U (U = 2.5 eV on Fe)", "starting_structure": "a calculated one from the Alexandria database"}, "ground_state": {"method": "r²SCAN+U", "program": "dft", "energy_above_hull_meV_per_atom": 156, "magnetic_order": "antiferromagnetic"}, "notes_on_the_results": {"notes": ["In r²SCAN+U the gap is under 0.3 eV, so the crystal was relaxed again in PBEsol+U, with a U of 3.5 eV on Fe. These results are for that crystal, and the structure that is given is the one from which it began. The new cell is 0.5% smaller, and its gap on the k-mesh is 0.25 eV.", "The k-mesh may be coarse for the vibrations. It wasn't refined further, since a small error in their forces would change the static permittivity by under 4%.", "The least direct gap is only 0.38 eV in PBEsol+U, whose gaps are usually too narrow, so the electronic permittivity and the figures that grow with it may be too large. In our tests r²SCAN's ε∞ was 7% above measurement in GaAs, but 29% in Cu₂O, whose band edge has d states.", "Of the 17.8 that the ions add to the mean permittivity, 8.46 comes from the vibration at 204 cm⁻¹ (kinetic energy 80% O and 19% Fe), 1.92 from that at 394 cm⁻¹ (73% O, 15% Mg and 12% Fe) and 1.85 from that at 121 cm⁻¹ (62% Fe and 37% O). The polar vibrations' mean frequency, weighted by what each adds and taken over inverse squares, is 218 cm⁻¹.", "The lowest optical vibration's kinetic energy is 60% Fe and 40% O, and the highest one's 92% O.", "With so narrow a gap the electronic permittivity can be far off.", "The structure's symmetry forbids piezoelectricity.", "A separate calculation in HSE06, on the structure that is given, gave a mean electronic permittivity of 7.31. HSE06 was usually the nearer to measurement in our tests on magnets, so this record's electronic permittivity and indices may be too high by more than its known error says. But with so narrow a gap HSE06's can be far off too.", "The remaining notes are on the crystal's structure and ground state.", "In its magnetic order, a distortion shifts atoms by up to 0.01 Å, which is averaged out in the structure that is given."]}, "run_times": {"this_property": ["PBEsol+U single point, 6 runs (32 atoms, 36 k-points, spin-polarised): 48 to 78 s each on 4 vCPUs (Intel Xeon), summing to 5.7 min.", "PBEsol+U single point, 2 runs (32 atoms, spin-polarised): 26 s (120 k-points) and 30 s (128 k-points) on 16 vCPUs (Intel Xeon).", "PBEsol+U search for the lowest filling of the orbitals (32 atoms, 12 k-points, spin-polarised, light settings): 27 s on 4 vCPUs (Intel Xeon).", "PBEsol+U relaxation (32 atoms, 60 k-points, spin-polarised, 5 steps): 32 s on 16 vCPUs (Intel Xeon).", "PBEsol+U single point with band energies, 3 runs (32 atoms, 120 k-points, spin-polarised): from 21 s (bands at 11 k-points) to 1.7 min (bands at 148 k-points) on 16 vCPUs (Intel Xeon), summing to 2.6 min.", "PBEsol+U DFPT Γ-point phonons, permittivity and Born charges with their ground state (32 atoms, 120 k-points, further k-points of its own for the field's response, spin-polarised): 23 min on 16 vCPUs (Intel Xeon).", "Together these used 7.5 vCPU-hours."]}}